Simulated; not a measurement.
{"formula": "SrPt2In2", "space_group": "P2_1/m", "property": "optical response and colour of a metal", "method": {"name": "r²SCAN", "program": "dft", "known_error": "In our tests on 21 metals, its reflectance near 633 nm missed the measured one by 4 percentage points in the median, but by 19 to 28 in copper, TiN and AuAl₂, and in an earlier test by 38 in VN."}, "notes": ["The spectrum is that of independent particles, without local fields or spin–orbit coupling. The free electrons' damping isn't calculated, but taken as 0.1 eV. The transitions between bands are smeared by 0.1 eV, and their lifetimes, which would smooth peaks and dips, are left out.", "A reflectance is a flat surface's at normal incidence, and the colour is that of its mirror reflection in daylight. They and ε are means over polarisations. The film is free-standing and has that mean ε, and the sunlight is AM1.5G. The sphere is far smaller than the wavelength, and a value for a range is a mean over photon energy.", "The lowest plasmon is taken as the first energy at which ε₁ rises through zero with an ε₂ under 2, or under 5 if that zero is sharp. The strongest peak of energy loss can lie far higher. Over 8 eV ε₁ often grazes zero, so the plasmon can be many eV wide, and another zero could have counted. Its energy hasn't been tested against measurement."], "caution": "The crystal's structure or ground state is in some doubt; see the notes after the results.", "structure": {"cell": {"a": 4.863, "b": 4.592, "c": 10.524, "beta": 93.97}, "sites": [["Sr", "2e", 0.2224, 0.25, 0.2424], ["Pt", "2e", 0.2747, 0.25, 0.6312], ["Pt", "2e", 0.8315, 0.25, 0.9963], ["In", "2e", 0.3185, 0.25, 0.8856], ["In", "2e", 0.7551, 0.25, 0.5052]], "relaxed_in": "r²SCAN", "starting_structure": "a calculated one from the Alexandria database"}, "values": {"unscreened_plasma_energy_of_free_electrons_eV": 4.6, "least_unscreened_plasma_energy_over_polarisations_eV": 3.28, "polarisation_of_plasmon_and_onset": "in the direction in which the crystal conducts best", "lowest_plasmon_eV": 10.87, "interband_onset_eV": null, "reflectance_percent": {"450 nm": 53, "550 nm": 65, "633 nm": 67, "650 nm": 67}, "permittivity_at_633_nm": {"ε1": -11, "ε2": 16}, "interband_ε2": {"0.5 eV": 70, "0.75 eV": 42, "1 eV": 37, "1.25 eV": 27, "1.5 eV": 22, "2 eV": 15, "3 eV": 7.2, "5 eV": 4.7}, "plasmonic_quality_−ε1/ε2_at_633_nm": 0.68, "colour_CIELAB": {"L*": 84, "a*": -2, "b*": 9, "C*": 10}, "sunlight_absorbed_by_an_opaque_piece_percent": 34, "daylight_through_a_10_nm_film_percent": 32, "width_of_hyperbolic_range_eV": 0.0, "absorption_of_a_small_sphere_in_water_um2_per_um3": {"400 to 700 nm": 26, "700 to 1350 nm": 4.7}, "mean_interband_ε2_from_800_to_2500_nm": 37}, "ground_state": {"method": "r²SCAN", "program": "dft", "energy_above_hull_meV_per_atom": 0, "magnetic_order": "none"}, "notes_on_the_results": {"notes": ["The free electrons' plasma energy is 4.60 eV (5.4 along b, 4.9 at 5° from a and 3.3 nearly perpendicular to the ab plane). The plasmon is given for light polarised in the direction in which the crystal conducts best. That polarisation's ε₁ first rises through zero at 4.42 eV, but with an ε₂ of 4.2 that is too damped to count as a plasmon. With such a loss a zero counts only if its width is under a fifth of its energy, and this one's width is 4.30 eV. The lowest zero that is sharp, or has little loss, is the plasmon at 10.87 eV.", "For light polarised in the direction in which the crystal conducts best, the ε₂ of the transitions between bands is already over 1 at 0.3 eV, the lowest energy that is looked at, so no onset is given. A clear window, in which it stays under 1 just above the plasmon, is looked for only where the plasmon lies under 5 eV.", "At 633 nm, depending on the polarisation, the reflectance runs from 66 to 69%, a contrast of 4 points by the unrounded values.", "The absorption of a small sphere of it in water has no strong, clear peak between 0.5 and 5 eV, but rises to 75 μm² per μm³ by 5 eV. The sphere's plasmon needs ε₁ near −3.5 and a small ε₂.", "From 4.90 eV to 7.40 eV, ε₁ is negative for one polarisation and positive for another, and that is the widest of several such stretches. But to count as hyperbolic it has to be larger in size than ε₂ in both, and no such range is 0.05 eV wide. Within that stretch it comes nearest at 6.44 eV, where ε is −1.0 + 4.2i along c and 0.37 + 3.8i along b.", "The remaining notes are on the crystal's structure and ground state.", "Learned potentials relaxed some other structures of this formula and put them higher, and DFT didn't calculate them, so one may still be lower."]}, "run_times": {"this_property": ["r²SCAN single point with independent-particle optics (10 atoms, 256 k-points, 96 empty bands, k·p interpolation between the k-points): 24 min on 16 vCPUs (AMD EPYC)."]}}